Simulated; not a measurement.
{"formula": "PaTiI6", "space_group": "P-31m", "property": "effective masses", "method": {"name": "r²SCAN+U+rVV10 without spin–orbit coupling or phonons, as the bare bands' conductivity masses, averaged over each edge's carriers at 300 K", "program": "The DFT code and BoltzTraP2 26.3.1"}, "notes": ["A carrier's mass is the harmonic mean over directions.", "The distance to the next band is the least at one k-point, among the states within 0.1 eV of the edge.", "The masses are averaged over magnetic domains.", "The moments are held in their order, which a real crystal may have lost at 300 K. Another order, even of nearly the same energy, can halve or double a heavy mass.", "Values are capped at 50 mₑ. A heavier mass is only rough, and the interpolation's noise can make it far too light.", "These masses can depend strongly on the U, and with the same U two codes differed by a quarter in one of our tests. Real carriers in such a crystal may hop as small polarons, which are left out.", "In reality an actinide's 5f bands are much changed by spin–orbit coupling and by correlation, which are left out, so the figures for any edge that is made of them are only a rough guide.", "The remaining notes are on the crystal's structure and ground state.", "Few compounds of Pa have been made, so a missing competing phase is likelier than usual.", "A partly filled 5f shell has several states in r²SCAN, and a calculation can end in one that is up to 0.1 eV per atom above the lowest, with another gap and another ranking of the magnetic orders.", "r²SCAN puts the filled 5f levels of protactinium too high and the empty ones too low, so the real gap may be much wider than r²SCAN's, as it was by 1.5 to 2 eV in our tests of three dioxides.", "With spin–orbit coupling a gap in r²SCAN+U+rVV10 is usually too narrow, so it needn't be nearer the real one than the gap without.", "r²SCAN+U+rVV10 can choose the wrong magnetic order, or give one to a crystal that really has none."], "caution": "Some of these results are doubtful; see the notes after them.", "structure": {"cell": {"a": 7.318, "c": 7.136}, "sites": [["Pa", "1a", 0, 0, 0], ["Ti", "1b", 0, 0, 0.5], ["I", "6k", 0.3265, 0, 0.2619]], "relaxed_in": "r²SCAN+U+rVV10 (U = 1.4 eV on Ti)", "starting_structure": "a calculated one from the Alexandria database"}, "values": {"electron_mass_mₑ": 7.1, "electron_masses_by_direction_mₑ": {"in the ab plane": 45, "along c": 2.6}, "electron_density_of_states_mass_mₑ": 6.7, "effective_density_of_conduction_states_at_300_K_per_cm3": 4.4e+20, "distance_to_the_next_conduction_band_of_its_spin_eV": 0.04, "hole_mass_mₑ": 9.4, "hole_masses_by_direction_mₑ": {"in the ab plane": "over 50", "along c": 3.2}, "hole_density_of_states_mass_mₑ": 10, "effective_density_of_valence_states_at_300_K_per_cm3": 7.9e+20, "distance_to_the_next_valence_band_of_its_spin_eV": 0.47}, "ground_state": {"method": "r²SCAN+U+rVV10", "program": "dft", "energy_above_hull_meV_per_atom": 0, "magnetic_order": "antiferromagnetic"}, "notes_on_the_results": {"notes": ["Holes: 800 mₑ in the ab plane and 3.16 along c, with a harmonic mean of 9.42. Their density-of-states mass, with all bands and valleys, is 9.98 mₑ. At the edge's own wavevector, the next band of its spin lies 0.71 eV lower. Among the states within 0.1 eV of the edge, that vertical distance falls to about 0.47 eV.", "The gap of these bands, 0.96 eV, is well under HSE06's, 1.99, so their edges may be other states than the real ones, or have other shapes.", "The magnetic cell is twice as large as the crystal's primitive cell. That folds the bands, so the next band can be the same one, brought from another wavevector.", "The remaining notes are on the crystal's structure and ground state.", "The crystal's relaxation began in space group C2/m with 8 atoms in the primitive cell, and ended within 0.03 Å of the higher symmetry of space group P-31m.", "The ground state's moments on protactinium are the spins alone, without the orbital moments that spin–orbit coupling brings. The real moments on protactinium, and their order, may be quite different, or they may vanish."], "on_the_method": {"known_error": "We have no test on magnets or on bands as narrow as its electrons' and holes', whose masses depend strongly on the functional and the U, and whose real carriers often hop as small polarons."}}, "run_times": {"this_property": ["r²SCAN+U+rVV10 single point with band energies, 5 runs (16 atoms, 80 k-points, spin-polarised): from 72 s (bands at 1 k-point) to 8.5 min (bands at 320 k-points) on 16 vCPUs, summing to 29 min.", "BoltzTraP2, band interpolation and Boltzmann transport (16 atoms, 12 bands, 297 irreducible k-points): 5 s on 4 vCPUs (AMD EPYC).", "Together these used 7.7 vCPU-hours."]}}